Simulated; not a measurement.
{"fragment": "Co(EtCp)", "formula": "CoC7H9", "abbreviations": {"EtCp": "ethylcyclopentadienyl, C7H9"}, "face": "Co(0001)", "about": "Part of a network of reactions for the thermal atomic layer deposition of Co on itself. The slab was cut from the crystal at rev-vdW-DF2's lattice (a = 2.478, c = 4.003 Å), and is 6.0 Å thick, with its lowest 50% of atoms held. It's a magnet in rev-vdW-DF2, with up to 1.7 μB on an atom, and the learned potentials that proposed its structures take no spin. In rev-vdW-DF2's tests of this slab with Cl, CO and an adatom, a finer k-mesh than the energies' moved an energy of adsorption by up to 0.02 eV (1.2%), a wider cell (where the site was the same) by 0.01 eV (0.7%), and more held layers by 0.02 eV (0.9%), where the percentages are of those energies' mean size. r²SCAN+rVV10 makes the clean slab a stronger magnet than rev-vdW-DF2 does (1.80 μB an atom against 1.67), and can stand apart on it: counted from CH₄ and H₂, it puts a C atom 0.67 eV higher, against at most 0.13 on the pure metals without spin.", "method": "Plane-wave PAW DFT. rev-vdW-DF2 made the structures and vibrations, from starts that learned potentials proposed, and r²SCAN+rVV10, optB88-vdW and RPBE are single points on those structures. optB88-vdW is close kin to rev-vdW-DF2, so their agreement shows little, and RPBE has no dispersion, so it binds large fragments too weakly. A star marks what is adsorbed. Each fragment is alone in its cell on a clean face, where a film that grows is crowded and rough. Energies are electronic, with no zero-point energy unless they say so. The slab is Co64, with its lowest 32 atoms held, in a cell of 0.85 nm² by 25 Å, with a dipole correction. Its k-mesh is 2×2 shifted for structures and 3×3 shifted for energies, which are extrapolated from a Gaussian smearing of 0.2 eV. Each energy had a search for lower electronic states. rev-vdW-DF2's also tested for a magnet, and the other methods have spin only where it found one. Free molecules and solids were relaxed in rev-vdW-DF2 too, in cells and meshes of their own, and each method has one cutoff for them and the slab. Atoms count as bonded within 1.22 times the sum of their covalent radii plus 0.1 Å, and hollows of different stacking aren't told apart. Wavenumbers are with the slab held still, so by the reduced mass the stretch of a bond to one of its atoms is too low, by up to about half where that atom is much the lighter.", "search": "The learned potential PET-MAD relaxed 112 starts, which were made by docking it at random sites. It then tried 96 changes to the lowest. Another learned potential relaxed 144 more starts. DFT relaxed 5 of the proposed structures.", "known_errors": ["Against 9 binding energies of H, O and small molecules on Ru, Rh and Ir, derived from measurements, the mean absolute error was 0.33 eV (29% of the mean size) in rev-vdW-DF2, 0.49 (43%) in r²SCAN+rVV10, 0.33 (29%) in optB88-vdW and 0.29 (25%) in RPBE. In rev-vdW-DF2, all of them were too strong. RPBE's error is mostly that of NH₃ and two alkanes, which it binds too weakly or not at all. In rev-vdW-DF2, 7 differences between them of over 0.2 eV (0.61 on average) were 25% off, and 100% had the right sign. So rev-vdW-DF2 missed our pass mark (0.2 eV and 25%, with differences under 50% off and 85% right in sign). Trends between faces are barely tested. No measured case had a halogen, a precursor or a large ligand, or was on Mo or a compound.", "In all 26 whole reactions that were checked against tabulated enthalpies (of metal halides, carbonyls and RuO₄), all four methods put the way from the gaseous precursor to the film too far uphill, by a mean 1.6 to 1.9 eV a molecule (47% to 57% of the mean size). Their spread doesn't show this error, and how it's shared among the steps is unknown.", "A random 75 early fragments were searched again, about three times as hard and from another seed. In rev-vdW-DF2 that found a state over 0.1 eV lower (3% of a mean formation energy) in 6 of them, by at most 0.8 eV. The larger ones among them had had about 50 to 65 starts on PET-MAD, where later ones have 112."], "first_starts_that_became_something_else_on_PET-MAD": {"Co(CH3CH2C(CH)CHCH)(CH)*": 5, "Co(CH3CH2C(CHCH)CHCH)*": 4, "Co(CH3CH2CCHCHCH)(CH)*": 1, "Co(CH3CHCCHCHCH)(CH)* + H*": 1}, "formation_energy_eV": {"reaction": "Co(solid) + 7 CH4(g) → Co(EtCp)* + 9.5 H2(g)", "rev-vdW-DF2": 6.11, "r²SCAN+rVV10": 6.9, "optB88-vdW": 6.0, "RPBE": 8.07, "range": "2.07 eV, 31% of their mean size (0.90 eV without RPBE)", "signs": "agree"}, "in_rev-vdW-DF2": {"bonded": "Co to 3 Co", "bonds_to_the_slab_Å": {"Co1–Co(s)": [2.26, 2.27, 2.28]}, "own_bonds_Å": {"C2–C6": 1.52, "Co1–C9": 2.13, "C6–C9": 1.5, "Co1–C10": 2.11, "C9–C10": 1.43, "Co1–C12": 2.09, "C10–C12": 1.43, "Co1–C14": 2.1, "C12–C14": 1.43, "Co1–C16": 2.1, "C9–C16": 1.44, "C14–C16": 1.43}, "bader_charge_e": 0.08, "bader_charges_e": {"Co1": 0.26, "C2": 0.02, "C6": 0.06, "C9": -0.08, "C10": -0.11, "C12": -0.1, "C14": -0.1, "C16": -0.11}, "work_function_eV": {"clean": 5.21, "with_it": 4.26}, "d_band_centre_of_the_bonded_atoms_when_clean_eV": -1.39, "moment_of_the_cell_μB": {"clean": 106.89, "with_it": 106.83}, "largest_move_of_a_slab_atom_Å": 0.08, "wavenumbers_cm-1": "46 54 59 83 97 103 142 179 219 256 310 325 348 422 553 563 608 751 792 798 808 842 872 883 970 1012 1032 1038 1046 1054 1188 1217 1240 1291 1330 1352 1357 1383 1411 1430 1443 1456 2891 2898 2917 2976 3008 3127 3136 3142 3151", "poses_and_their_eV_above_it_on_the_structures_mesh": [["Co to 3 Co", 0.0], ["Co to 4 Co; C to 1 Co (×2); C to 2 Co", 0.52]], "structure_Å": "Co1 0.00 0.00 1.72; C2 2.17 -2.85 3.56; H3 2.72 -2.34 4.36; H4 2.37 -3.93 3.63; H5 2.58 -2.50 2.59; C6 0.67 -2.58 3.65; H7 0.29 -2.93 4.63; H8 0.13 -3.18 2.89; C9 0.28 -1.14 3.50; C10 1.14 0.01 3.49; H11 2.23 -0.02 3.52; C12 0.34 1.19 3.41; H13 0.70 2.21 3.37; C14 -1.03 0.78 3.37; H15 -1.89 1.44 3.29; C16 -1.07 -0.65 3.41; H17 -1.96 -1.27 3.38; Co(s) -1.27 -0.76 0.01; Co(s) 1.33 -0.75 0.02; Co(s) 0.04 1.50 0.01"}, "run_times": ["a search for a fragment's poses with the learned potential PET-MAD (81 atoms): 795 s on 16 vCPUs (AMD EPYC).", "relaxations with a learned potential, and not DFT (81 atoms): 19 s on one shared H100.", "rev-vdW-DF2 relaxation of a slab, 6 runs (64 to 81 atoms): 82 to 672 s each on 16 vCPUs (AMD EPYC, Intel Xeon).", "rev-vdW-DF2 single point on a slab, with a search for lower electronic states, 3 runs (64 to 81 atoms): 125 to 431 s each on 16 vCPUs (AMD EPYC, Intel Xeon).", "r²SCAN+rVV10 single point on a slab, with a search for lower electronic states, 2 runs (64 to 81 atoms): 301 to 663 s each on 16 vCPUs (AMD EPYC).", "optB88-vdW single point on a slab, with a search for lower electronic states, 2 runs (64 to 81 atoms): 136 to 223 s each on 16 vCPUs (AMD EPYC).", "RPBE single point on a slab, with a search for lower electronic states, 2 runs (64 to 81 atoms): 103 to 161 s each on 16 vCPUs (AMD EPYC).", "rev-vdW-DF2 force constants of an adsorbate by finite differences in the DFT code, 3 runs (81 atoms): 784 to 2,306 s each on 16 vCPUs (AMD EPYC, Intel Xeon)."]}